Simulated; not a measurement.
{"formula": "YZrAu4Zn2", "space_group": "P4/mmm", "property": "electric field gradients and quadrupole couplings", "method": {"name": "r²SCAN", "program": "dft", "known_error": "These runs use's own PAW data, which differ from the ground state's."}, "notes": ["The gradients are for atoms at rest. Vzz is the tensor's principal value of largest size. A coupling is the size of eQVzz/h, for the isotope's tabulated quadrupole moment Q (Stone, IAEA, INDC(NDS)-0833, 2021). A site's number counts its element's sites in the structure's order.", "Spin–orbit coupling is left out, which can move the gradients at and beside Au. In our tests it moved some heavy elements' by next to nothing, and Bi's in Bi₂Se₃ by over half."], "caution": "Some of these results are doubtful; see the notes after them.", "structure": {"cell": {"a": 4.73, "c": 6.652}, "sites": [["Y", "1a", 0, 0, 0], ["Zr", "1d", 0.5, 0.5, 0.5], ["Au", "4i", 0, 0.5, 0.2652], ["Zn", "1b", 0, 0, 0.5], ["Zn", "1c", 0.5, 0.5, 0]], "relaxed_in": "r²SCAN", "starting_structure": "a calculated one from the Open Quantum Materials Database"}, "values": {"sites": {"Y": {"Vzz_1e21_V_per_m2": -0.26, "asymmetry": 0.0}, "Zr": {"Vzz_1e21_V_per_m2": -0.18, "asymmetry": 0.0, "isotope": "91Zr", "quadrupole_coupling_size_MHz": 0.774, "highest_NQR_line_MHz": 0.232}, "Au": {"Vzz_1e21_V_per_m2": -2.8, "asymmetry": 0.52, "Vzz_axis": "at right angles to c", "isotope": "197Au", "quadrupole_coupling_size_MHz": 37.1, "highest_NQR_line_MHz": 19.4}, "Zn1": {"Vzz_1e21_V_per_m2": 1.48, "asymmetry": 0.0, "isotope": "67Zn", "quadrupole_coupling_size_MHz": 4.37, "highest_NQR_line_MHz": 1.31}, "Zn2": {"Vzz_1e21_V_per_m2": -1.51, "asymmetry": 0.0, "isotope": "67Zn", "quadrupole_coupling_size_MHz": 4.45, "highest_NQR_line_MHz": 1.33}}}, "ground_state": {"method": "r²SCAN", "program": "dft", "energy_above_hull_meV_per_atom": 40, "magnetic_order": "none"}, "notes_on_the_results": {"notes": ["At Au, a coarser mesh of k-points changes the gradient by 19%.", "By Löwdin's projections in the DFT code, Au's d orbitals hold 9.64 electrons, and dxy + dx²−y² − (dxz + dyz)/2 − dz² is +0.02, with z along the axis of Vzz. These counts move charge from anions to cations, so they compare only between sites with like neighbours, and to about 0.03 electron. A positive imbalance makes Vzz more positive, but uneven p orbitals, which aren't counted, often outweigh it.", "The gradient at Au is less sure than the known error says. Those of linear gold(I) were 11 to 38% too small, and those of square-planar gold(III) up to 1.9 mm/s off, most of all where the measured one is near zero.", "At Y, Zr, Zn1 and Zn2, a coarser mesh of k-points may change the gradient by up to a quarter, or by 0.04 × 10²¹ V/m² where it is small."]}, "run_times": {"this_property": ["r²SCAN single point with electric field gradients (8 atoms, 2,592 k-points): 81 s on 4 vCPUs (Intel Xeon).", "r²SCAN single point with electric field gradients on a coarser k-mesh as a check (8 atoms, 1,280 k-points): 46 s on 4 vCPUs (Intel Xeon).", "r²SCAN single point (8 atoms, 576 k-points): 30 s on 4 vCPUs (AMD EPYC).", "Together these used 10 vCPU-minutes."]}}